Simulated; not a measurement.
{"formula": "Cs3Tl3HgBr8", "space_group": "R-3m", "property": "orbital make-up of the electronic states", "method": {"name": "r²SCAN+rVV10, with Löwdin's projections of the states", "program": "our DFT code", "known_error": "In our tests on 61 crystals, our DFT code and VASP agreed within 0.05 eV on a centre and 1 point on a share nine times in ten, but another choice of orbitals often changes a share by 10 to 60% of itself, and typically moves a centre by 0.1 eV, or by 0.3 for an early metal's d and 0.7 for a metal's p."}, "notes": ["Our DFT code projects the states on free atoms' orbitals, made orthogonal by Löwdin's method, and our own script averages over energy, so counts and shares are approximate.", "A shell's centre is the mean energy of the middle 80% of its filled states, over all its element's atoms, and its marks are the means around their 10% and 90% points. Its count includes its share of the bonds, so a formally empty shell has one too.", "Energies are from the valence-band top, and states are counted down to −17 eV. A shell may have gaps between its marks, so its centre is a mean and needn't be a level. Weight in a distant band can pull a mark far out, and the centre too.", "The shares of the highest filled and the lowest empty state are means over any states that are degenerate with them. Those within 0.3 eV can differ, since a flatter band nearby can outweigh that state.", "The empty d shell of Cs isn't projected on, so the other atoms' shares take in part of that weight.", "These states are calculated without spin–orbit coupling, which would split Br 4p, Cs 5p, Hg 5d and Tl 6p.", "The remaining notes are on the crystal's structure and ground state.", "Without spin–orbit coupling, the gap in r²SCAN+rVV10 of a halide of Tl or Pb is typically about 10% too narrow."], "caution": "Some of these results are doubtful; see the notes after them.", "structure": {"cell": {"a": 9.894, "c": 22.416}, "sites": [["Cs", "9d", 0.5, 0, 0.5], ["Tl", "9e", 0.5, 0, 0], ["Hg", "3b", 0, 0, 0.5], ["Br", "6c", 0, 0, 0.2586], ["Br", "18h", 0.1349, 0.8651, 0.575]], "relaxed_in": "r²SCAN+rVV10", "starting_structure": "a calculated one from the Alexandria database"}, "values": {"filled_shells": {"Cs 5p": {"electrons_per_atom": 6.0, "centre_eV": -7.12, "lower_mark_eV": -7.2, "upper_mark_eV": -7.0}, "Tl 6s": {"electrons_per_atom": 2.0, "centre_eV": -3.37, "lower_mark_eV": -4.2, "upper_mark_eV": -0.2}, "Tl 6p": {"electrons_per_atom": 0.8, "centre_eV": null, "lower_mark_eV": null, "upper_mark_eV": -1.2}, "Hg 5d": {"electrons_per_atom": 10.0, "centre_eV": -5.49, "lower_mark_eV": -5.7, "upper_mark_eV": -4.6}, "Br 4p": {"electrons_per_atom": 5.6, "centre_eV": -1.32, "lower_mark_eV": -2.9, "upper_mark_eV": -0.4}}, "shares_within_0.3_eV_of_the_valence_band_top_percent": {"Br 4p": 72, "Tl 6s": 25, "the rest": 2}, "shares_within_0.3_eV_of_the_conduction_band_bottom_percent": {"Br 4p": 37, "Tl 6s": 1, "the rest": 62}, "shares_of_the_highest_filled_state_percent": {"Br 4p": 73, "Tl 6s": 25, "the rest": 2}, "shares_of_the_lowest_empty_state_percent": {"Br 4p": 34, "Tl 6s": 1, "the rest": 65}}, "ground_state": {"method": "r²SCAN+rVV10", "program": "our DFT code", "energy_above_hull_meV_per_atom": 74, "magnetic_order": "none"}, "notes_on_the_results": {"notes": ["Part of Tl 6p lies far down, among the s bands, which pull its lower mark down to −13.7 eV, and can pull its centre too, which comes out at −3.62 eV, so neither is given as a value.", "The highest energy at which Cs 5p holds most of the states is −6.98 eV, and the next band begins 1.30 eV above that.", "The rest of the states lies in shells that aren't named, such as most elements' outer s, or in no orbital, as between the atoms. At the conduction-band bottom it is so large that the named shells are a poor description. Most metals' empty p shells aren't projected on, so their neighbours' counts and shares take in part of that weight."]}, "run_times": {"this_property": ["Our DFT code, r²SCAN+rVV10 single point with density of states (15 atoms, 3×3×3 k-mesh, 7×7×7 k-mesh for the density of states): 24 s on 16 vCPUs (Intel Xeon)."]}}